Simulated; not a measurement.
{"formula": "C15H16FeO2", "space_group": "P2_1", "property": "orbital make-up of the electronic states", "method": {"name": "r²SCAN+rVV10, with Löwdin's projections of the states", "program": "our DFT code", "known_error": "In our tests on 61 crystals, our DFT code and VASP agreed within 0.05 eV on a centre and 1 point on a share nine times in ten, but another choice of orbitals often changes a share by 10 to 60% of itself, and typically moves a centre by 0.1 eV, or by 0.3 for an early metal's d and 0.7 for a metal's p."}, "notes": ["Our DFT code projects the states on free atoms' orbitals, made orthogonal by Löwdin's method, and our own script averages over energy, so counts and shares are approximate.", "A shell's centre is the mean energy of the middle 80% of its filled states, over all its element's atoms, and its marks are the means around their 10% and 90% points. Its count includes its share of the bonds, so a formally empty shell has one too.", "What a shell has below the lowest energy that is counted, as in the 2s bands of N, O and F, is left out, so its count can be short.", "Energies are from the valence-band top, and states are counted down to −12 eV. A shell may have gaps between its marks, so its centre is a mean and needn't be a level. Weight in a distant band can pull a mark far out, and the centre too.", "The shares of the highest filled and the lowest empty state are means over any states that are degenerate with them. Those within 0.3 eV can differ, since a flatter band nearby can outweigh that state.", "The rest of the states lies in shells that aren't named, such as most elements' outer s, or in no orbital, as between the atoms. Most metals' empty p shells aren't projected on, so their neighbours' counts and shares take in part of that weight.", "The remaining notes are on the crystal's structure and ground state.", "In a crystal of molecules, the gap in r²SCAN+rVV10 was typically 35 to 45% narrower than by G₀W₀ in our tests."], "values": {"filled_shells": {"Fe 3d": {"electrons_per_atom": 6.7, "centre_eV": -0.58, "lower_mark_eV": -3.5, "upper_mark_eV": 0.0}, "H 1s": {"electrons_per_atom": 0.7, "centre_eV": -6.55, "lower_mark_eV": -9.6, "upper_mark_eV": -4.2}, "C 2p": {"electrons_per_atom": 2.8, "centre_eV": -5.52, "lower_mark_eV": -9.4, "upper_mark_eV": -2.0}, "O 2p": {"electrons_per_atom": 4.5, "centre_eV": -5.07, "lower_mark_eV": -9.6, "upper_mark_eV": -2.2}}, "shares_within_0.3_eV_of_the_valence_band_top_percent": {"Fe 3d": 81, "C 2p": 18, "the rest": 1}, "shares_within_0.3_eV_of_the_conduction_band_bottom_percent": {"Fe 3d": 51, "C 2p": 39, "H 1s": 3, "O 2p": 2, "the rest": 5}, "shares_of_the_highest_filled_state_percent": {"Fe 3d": 82, "C 2p": 17, "the rest": 1}, "shares_of_the_lowest_empty_state_percent": {"Fe 3d": 44, "C 2p": 37, "H 1s": 6, "O 2p": 5, "the rest": 7}}, "structure": {"cell": {"a": 5.629, "b": 12.446, "c": 8.517, "beta": 99.05}, "sites": [["Fe", "2a", 0.1299, 0.0006, 0.1172], ["H", "2a", 0.0399, 0.5262, 0.5927], ["H", "2a", 0.0554, 0.6959, 0.7919], ["H", "2a", 0.0381, 0.8355, 0.3689], ["H", "2a", 0.1094, 0.0623, 0.803], ["H", "2a", 0.1435, 0.7738, 0.0955], ["H", "2a", 0.1456, 0.8293, 0.5752], ["H", "2a", 0.1685, 0.6527, 0.3685], ["H", "2a", 0.2783, 0.3703, 0.8897], ["H", "2a", 0.3078, 0.5478, 0.0769], ["H", "2a", 0.2765, 0.4645, 0.4299], ["H", "2a", 0.384, 0.8933, 0.9075], ["H", "2a", 0.3528, 0.1958, 0.0801], ["H", "2a", 0.3813, 0.67, 0.5417], ["H", "2a", 0.3905, 0.3521, 0.3389], ["H", "2a", 0.3758, 0.5282, 0.7963], ["H", "2a", 0.4631, 0.9793, 0.6594], ["C", "2a", 0.0571, -0.0017, 0.8759], ["C", "2a", 0.08, 0.847, 0.0346], ["C", "2a", 0.092, 0.14, 0.2363], ["C", "2a", 0.0996, 0.05, 0.3408], ["C", "2a", 0.1458, 0.3975, 0.9597], ["C", "2a", 0.1599, 0.4913, 0.0576], ["C", "2a", 0.2054, 0.909, 0.933], ["C", "2a", 0.196, 0.8195, 0.4574], ["C", "2a", 0.2986, 0.7089, 0.4312], ["C", "2a", 0.3094, 0.1406, 0.1694], ["C", "2a", 0.3212, 0.9943, 0.3387], ["C", "2a", 0.4024, 0.8967, 0.4347], ["C", "2a", 0.4411, 0.4246, 0.4088], ["C", "2a", 0.4519, 0.0512, 0.2334], ["C", "2a", 0.4977, 0.7302, 0.3359], ["O", "2a", 0.3984, 0.1675, 0.7379], ["O", "2a", 0.4451, 0.3349, 0.658]], "relaxed_in": "r²SCAN+rVV10", "starting_structure": "a measured one from the Crystallography Open Database"}, "ground_state": {"method": "r²SCAN+rVV10", "program": "our DFT code", "energy_above_hull_meV_per_atom": 181, "magnetic_order": "none"}, "notes_on_the_results": {"notes": ["The remaining notes are on the crystal's structure and ground state.", "Its volume ends 7% smaller than in the measured structure from which it began. The calculation leaves out thermal and zero-point expansion."]}, "run_times": {"this_property": ["Our DFT code, r²SCAN+rVV10 single point with density of states (68 atoms, 45 k-points, 350-point k-mesh for the density of states): 2.2 min on 16 vCPUs (AMD EPYC)."]}}